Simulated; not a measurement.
{"material": "HfO2 with La on 6.25% of the cation sites, Al on 6.25% of the cation sites and compensating vacancies on 3.12% of the O sites, stress-free", "series": ["Fluorite oxides with 2 La on cation sites, 2 Al on cation sites and 2 anion vacancies, in a cell of 32 formula units, stress-free: the host changes", "HfO2 with n La on cation sites, n Al on cation sites and n anion vacancies, in a cell of 32 formula units, stress-free: the number n changes", "HfO2 with 2 La on cation sites, 2 X on cation sites and 2 anion vacancies, in a cell of 32 formula units, stress-free: the element X changes"], "method": "Plane-wave PAW DFT in our DFT code, with static nuclei, in a neutral periodic cell of 32 formula units, Hf28La2Al2O62. Structures were searched with the learned potential PET-MAD, which also proposed the steps, and relaxed on r²SCAN+rVV10's forces at the k-point (¼, ¼, ¼). Values in r²SCAN, PBEsol and LDA are each relaxed again in that functional, on its own lattice, and HSE06's are single points on the r²SCAN+rVV10 structures. Energies, gaps and charges are taken on four k-points that include Γ, after a search for lower electronic states, which also tries spin in the main method, and in the others if the gap is narrow. A gap is between the last filled and the first empty level there, a defect's included. The smooth cutoff is centred at 570 eV, or 510 eV in HSE06. The cell's edges are free and its angles held. The polar phase's long axis is a, its polar and spacer layers alternate along b, and its polar axis is c. Space groups are those of the pure oxides. The starting state was tested for a plateau by relaxing its atoms further, towards 0.001 eV/Å, and then its cell if they moved, and any fall of over 0.5 meV per formula unit was kept. The reversed states and any minimum on a route weren't tested so. The cations are in one fixed quasi-random arrangement. Coordinations are Hoppe's effective ones, with their weighted bond lengths. The dopants' and vacancies' sites aren't searched again in the reversed state, so it can differ in energy. Uniform reversal is a climbing elastic band on which the rows of anions along c are held in step, as is the ions' net shift along a and b. The atoms are otherwise free. A barrier is its top over the starting state. That top wasn't tested for a second unstable direction, so a lower way may lie beside it. The polarisation is half the charge that a reversal moves along c, by Berry phases. Those phases, and the images' and the reversed state's energies, are at (¼, ¼, ¼). The steepest slope is the field along c at which the band's own path would run downhill throughout. Nothing is relaxed in a field, so it only estimates the intrinsic coercive field. Real films switch by nuclei and moving walls, at lower fields. The free path holds no atoms, and its barrier depends on the cell's size. It was searched with PET-MAD, on which its way between the saddles rests. The other methods have only the saddle that is highest in the main one.", "known_errors": ["The checks against measurements give mean differences, for r²SCAN+rVV10 unless another method is named. Our marks were set beforehand. A value's is in brackets, and changes between compositions or stresses have to be within 50% of their size, with 80% going the right way.", "The polarisation by the tetragonal route, against spontaneous ones inferred from Y-doped HfO2 films: 12% off on 3 values (mark 20%). This met our marks.", "That polarisation, against √3 times the remanent one of (111) HfO2 films with Ce, Y or Zr: 2.1 times as large on 5 values (mark 20%); the changes are 46% off; 2 of 2 go the right way. This missed our marks. A remanent value counts only the part of a film that is polar and switches.", "The steepest slope of a uniform reversal's energy against its polarisation, on the route where it's least, against the coercive fields along c of (111) HfO2 films with Ce, Y or Zr: 7.7 times as large on 5 values (mark 50%). This missed our marks. Films switch by nuclei and moving walls.", "Barriers have no measured values. Other dopants weren't checked, nor the effects of vacancies or strain.", "VASP's r²SCAN+rVV10 differs by 4% on 22 barriers (of 74 meV per formula unit on average).", "In undoped crystals, on 24 barriers (of 106 meV per formula unit on average), the differences from the RPA are 5% for r²SCAN+rVV10, 7% for r²SCAN, 5% for PBEsol, 9% for LDA and 12% for HSE06.", "The free path is searched twice, the second time harder, and the lower sound one is kept. ", "Our DFT code warns that the Berry phases' mesh is coarse, but 2×2×4 k-points changed 15 polarisations by 0.3% at most.", "Another quasi-random arrangement of the dopants changed 48 uniform barriers by 11% on average, and 37 meV per formula unit at most."], "doubts": ["Some of these results are doubtful; see the notes after them."], "starting_state": {"r²SCAN+rVV10": {"a_b_c_A": [5.247, 5.039, 5.084], "volume_per_cation_site_A3": 33.6, "by_element": {"La": {"coordination": 7.2, "bond_A": 2.423, "bader_charge_e": 2.15}, "Hf": {"coordination": 6.4, "bond_A": 2.119, "bader_charge_e": 2.72}, "Al": {"coordination": 4.8, "bond_A": 1.89, "bader_charge_e": 2.59}, "O": {"coordination": 3.2, "bond_A": 2.108, "bader_charge_e": -1.38}}, "mean_anion_shifts_from_fluorite_A": {"tetragonal_along_a": 0.333, "polar_along_c": 0.192, "antipolar_along_c": 0.217}}, "gap_eV": {"r²SCAN+rVV10": 4.14, "HSE06": 5.27}}, "uniform_reversal": {"by the tetragonal structure": {"motion": "The threefold oxygens go back through their fluorite sites, and the same layers end polar.", "no_band_to_a_reversed_state": "In r²SCAN+rVV10 the reversed state relaxed to a structure nearer to the tetragonal phase. It ended 0.43 Å rms from the pure tetragonal phase, with 5 atoms over 0.7 Å from its sites, and 26% of the way to the antipolar phase."}, "with the layers changing roles": {"motion": "The spacer layers turn polar as the polar ones turn into spacers. Halfway is the Pbcn structure, or the tetragonal one where the antipolar shift vanishes.", "barrier_meV_per_formula_unit": {"r²SCAN+rVV10": 25.1, "r²SCAN": 26.8, "PBEsol": 27.1, "LDA": 26.4, "HSE06": 25.8}, "polarisation_uC_per_cm2": {"r²SCAN+rVV10": 42.4, "r²SCAN": 40.4, "PBEsol": 42.7, "LDA": 44.7}, "steepest_slope_as_a_field_there_and_back_MV_per_cm": {"r²SCAN+rVV10": [8.5, 7.1], "r²SCAN": [8.9, 6.7], "PBEsol": [8.0, 7.6], "LDA": [7.4, 6.7]}, "reversed_state's_energy_meV_per_formula_unit": {"r²SCAN+rVV10": 4.2, "r²SCAN": 6.6, "PBEsol": 9.7, "LDA": 9.4}, "antipolar_shift_near_halfway_A": {"r²SCAN+rVV10": 0.03, "r²SCAN": 0.04, "PBEsol": 0.03, "LDA": 0.03}, "r²SCAN+rVV10": {"anions'_mean_travel_against_the_cations_A": 0.47, "effective_charge_of_an_anion_over_that_travel_e": -1.96, "images": {"charge_switched_uC_per_cm2": [0.0, 2.7, 7.6, 12.7, 18.3, 21.9, 29.8, 35.5, 38.7, 40.7, 44.2, 59.7, 65.0, 68.4, 73.8, 79.5, 84.9], "energy_meV_per_formula_unit": [0.0, 1.6, 9.1, 17.6, 21.8, 22.2, 20.9, 19.1, 19.9, 22.4, 25.1, 23.0, 23.9, 22.7, 16.9, 8.5, 4.2], "largest_force_left_eV_per_A": 0.06}}, "top": {"r²SCAN+rVV10": {"a_b_c_A": [5.201, 5.084, 5.06], "volume_per_cation_site_A3": 33.45, "by_element": {"La": {"coordination": 7.4, "bond_A": 2.438, "bader_charge_e": 2.15}, "Hf": {"coordination": 6.3, "bond_A": 2.12, "bader_charge_e": 2.72}, "Al": {"coordination": 4.0, "bond_A": 1.827, "bader_charge_e": 2.59}, "O": {"coordination": 3.1, "bond_A": 2.104, "bader_charge_e": -1.38}}, "mean_anion_shifts_from_fluorite_A": {"tetragonal_along_a": 0.296, "polar_along_c": -0.048, "antipolar_along_c": 0.017}}, "gap_eV": {"r²SCAN+rVV10": 4.68, "HSE06": 5.78}}}, "across the cation planes": {"motion": "The threefold oxygens go on through a plane of cations, by the Pbcm structure. That moves charge the opposite way to the other two routes.", "no_band_to_a_reversed_state": "In r²SCAN+rVV10 the reversed state relaxed to a structure nearer to the tetragonal phase. It ended 0.41 Å rms from the pure tetragonal phase, with 6 atoms over 0.7 Å from its sites, and 27% of the way to the antipolar phase."}}, "lowest_free_path_found": {"search": "PET-MAD relaxed 6 paths, towards 1 reversed state. The one that was kept, by its r²SCAN+rVV10 top, began as the route with the layers changing roles, taken as a moving front. It has 2 high summits in PET-MAD, of which r²SCAN+rVV10 refined 1.", "barrier_meV_per_formula_unit": {"r²SCAN+rVV10": 9.6, "r²SCAN": 9.9, "PBEsol": 13.4, "LDA": 13.4, "HSE06": 12.0}, "PET-MAD": {"deepest_well_on_the_way_under_both_polar_states_meV_per_formula_unit": 31}, "r²SCAN+rVV10": {"barrier_eV_per_cell": 0.31, "barrier_over_the_lowest_uniform_one": 0.38, "rows_of_oxygen_at_the_top": {"under a fifth of the way": 0, "on their way": 6, "over four fifths of the way": 10}}, "top": {"r²SCAN+rVV10": {"a_b_c_A": [5.237, 5.053, 5.077], "volume_per_cation_site_A3": 33.59, "by_element": {"La": {"coordination": 6.6, "bond_A": 2.419, "bader_charge_e": 2.14}, "Hf": {"coordination": 6.4, "bond_A": 2.118, "bader_charge_e": 2.72}, "Al": {"coordination": 4.3, "bond_A": 1.848, "bader_charge_e": 2.58}, "O": {"coordination": 3.1, "bond_A": 2.099, "bader_charge_e": -1.38}}, "mean_anion_shifts_from_fluorite_A": {"tetragonal_along_a": 0.347, "polar_along_c": -0.222, "antipolar_along_c": 0.175}}, "gap_eV": {"r²SCAN+rVV10": 4.03, "HSE06": 5.12}}}, "changes": {"from": "HfO2, stress-free", "the barrier to uniform reversal with the layers changing roles, in meV per formula unit": "Not compared, as the two cases' bands pass by different structures halfway.", "the barrier on the lowest free path found, in meV per formula unit": {"r²SCAN+rVV10": -51.3, "r²SCAN": -55.5, "PBEsol": -46.6, "LDA": -46.3, "methods_agree_on_the_sign": "yes", "note": "The two paths lead to different reversed states, by different routes, which the methods can rank differently."}}, "r²SCAN+rVV10_structure_at_the_top_with_the_layers_changing_roles": {"cell_A": [[10.402, 0.0, 0.0], [0.0, 10.167, 0.0], [0.0, 0.0, 10.12]], "fractional_positions": {"La": "0.9837 0.9839 0.0061; 0.4948 0.5127 0.5279", "Hf": "0.0164 0.0068 0.5249; 0.9730 0.2441 0.2699; 0.9944 0.2614 0.7743; 0.0080 0.4897 0.0363; 0.0120 0.4974 0.5121; 0.9851 0.7564 0.2769; 0.0358 0.7332 0.7485; 0.2527 0.9927 0.2566; 0.2460 0.0070 0.7726; 0.2462 0.2453 0.0408; 0.2444 0.2533 0.4978; 0.2480 0.4769 0.7838; 0.2455 0.7252 0.0232; 0.2478 0.7446 0.4933; 0.4920 0.0079 0.0138; 0.5097 0.9955 0.5036; 0.4927 0.2576 0.2634; 0.4881 0.2356 0.7547; 0.5072 0.5190 0.9937; 0.4985 0.7473 0.2545; 0.7379 0.0121 0.2664; 0.7576 0.0211 0.7520; 0.7325 0.2581 0.0228; 0.7501 0.2657 0.5249; 0.7415 0.5085 0.2668; 0.7657 0.5174 0.7691; 0.7509 0.7477 0.0191; 0.7656 0.7606 0.5245", "Al": "0.2513 0.4930 0.2683; 0.5138 0.7749 0.7572", "O": "0.1433 0.1024 0.1348; 0.0932 0.1459 0.3911; 0.1600 0.1184 0.6262; 0.1014 0.1154 0.8629; 0.0860 0.3419 0.1424; 0.1589 0.4039 0.3938; 0.1026 0.3756 0.6475; 0.1518 0.3605 0.9051; 0.1666 0.5792 0.1335; 0.0957 0.6440 0.3934; 0.1716 0.6141 0.6339; 0.1074 0.6066 0.8852; 0.1049 0.8323 0.1359; 0.1443 0.8900 0.3829; 0.1398 0.8711 0.6286; 0.1574 0.8564 0.8788; 0.3913 0.1290 0.1428; 0.3439 0.1075 0.3955; 0.4032 0.0790 0.6526; 0.3454 0.1295 0.8981; 0.3350 0.3751 0.1637; 0.3990 0.3482 0.4063; 0.3456 0.3533 0.6526; 0.4109 0.3744 0.8904; 0.4054 0.6371 0.1267; 0.3400 0.6136 0.3713; 0.4040 0.7319 0.6298; 0.3529 0.6147 0.8877; 0.3483 0.8828 0.1188; 0.3976 0.8661 0.3882; 0.4328 0.8941 0.8577; 0.6327 0.1279 0.1413; 0.5925 0.1247 0.3852; 0.6418 0.1289 0.6310; 0.5987 0.1423 0.8942; 0.5863 0.3772 0.1347; 0.6534 0.3740 0.3857; 0.6135 0.3668 0.6635; 0.6698 0.4205 0.9108; 0.6484 0.6172 0.1227; 0.6064 0.6339 0.3661; 0.6729 0.6250 0.6288; 0.6027 0.6710 0.8741; 0.5965 0.8734 0.1262; 0.6533 0.8811 0.3969; 0.6235 0.8803 0.6548; 0.7521 0.9181 0.9166; 0.8714 0.1294 0.1471; 0.8399 0.1268 0.3977; 0.9004 0.1378 0.6399; 0.8464 0.1620 0.8831; 0.8441 0.3803 0.1460; 0.9003 0.3763 0.4007; 0.8572 0.3888 0.6451; 0.9124 0.4091 0.8854; 0.9015 0.6281 0.1360; 0.8475 0.6309 0.3867; 0.9189 0.6368 0.6263; 0.8671 0.6757 0.8743; 0.8425 0.8674 0.1670; 0.9050 0.8763 0.4192; 0.8904 0.8883 0.6764"}}, "notes_on_the_results": {"doubts": ["The cell that is listed as the polar phase is strongly distorted, and lies 27% of the way to the tetragonal phase. The other energies count from it.", "On the route with the layers changing roles, in r²SCAN+rVV10, r²SCAN, PBEsol and LDA, an atom ends on another site than its own, as when it fills a vacancy. That hop is part of the route's energies and of the charge that it moves.", "In PBEsol the band with the layers changing roles turns sharply at its highest image, which thus wasn't climbing when the band ended. So that barrier is only that image's height, and may be no saddle's.", "In PET-MAD the free path passes through a structure 31 meV per formula unit below both polar states. The barrier that is given counts from the start, and the climb out of that structure is larger."]}, "run_times": ["tighter r²SCAN+rVV10 relaxations of the phases in our DFT code, 14 runs (94 atoms): 58 to 324 s each on 8 vCPUs (AMD EPYC, Intel Xeon).", "one route's r²SCAN+rVV10 relaxations and elastic bands in our DFT code, with starts and steps from PET-MAD, 3 runs (94 atoms): 961 to 5,954 s each on 8 vCPUs (Intel Xeon).", "a search for paths with PET-MAD, and its r²SCAN+rVV10 saddles in our DFT code, 2 runs (94 atoms): 977 to 1,222 s each on 16 vCPUs (Intel Xeon).", "r²SCAN+rVV10 single points in our DFT code, with a search for lower electronic states and Bader charges (94 atoms): 5,974 s on 8 vCPUs (Intel Xeon).", "the phases, bands and saddle relaxed again in r²SCAN, in our DFT code, with steps from PET-MAD (94 atoms): 2,112 s on 8 vCPUs (Intel Xeon).", "tighter r²SCAN relaxations of the phases in our DFT code (94 atoms): 1,052 s on 8 vCPUs (Intel Xeon).", "r²SCAN single points in our DFT code, with a search for lower electronic states (94 atoms): 1,328 s on 8 vCPUs (Intel Xeon).", "the phases, bands and saddle relaxed again in PBEsol, in our DFT code, with steps from PET-MAD (94 atoms): 941 s on 8 vCPUs (AMD EPYC).", "tighter PBEsol relaxations of the phases in our DFT code (94 atoms): 215 s on 8 vCPUs (AMD EPYC).", "PBEsol single points in our DFT code, with a search for lower electronic states (94 atoms): 196 s on 8 vCPUs (AMD EPYC).", "the phases, bands and saddle relaxed again in LDA, in our DFT code, with steps from PET-MAD (94 atoms): 2,191 s on 8 vCPUs (Intel Xeon).", "tighter LDA relaxations of the phases in our DFT code (94 atoms): 404 s on 8 vCPUs (Intel Xeon).", "LDA single points in our DFT code, with a search for lower electronic states (94 atoms): 115 s on 8 vCPUs (AMD EPYC).", "HSE06 single points in our DFT code, with a search for lower electronic states (94 atoms): 2,331 s on 16 vCPUs (AMD EPYC).", "r²SCAN+rVV10 single points in our DFT code, with a search for lower electronic states and Berry phases (94 atoms): 530 s on 16 vCPUs (AMD EPYC).", "r²SCAN single points in our DFT code, with a search for lower electronic states and Berry phases (94 atoms): 1,553 s on 8 vCPUs (Intel Xeon).", "PBEsol single points in our DFT code, with a search for lower electronic states and Berry phases (94 atoms): 317 s on 8 vCPUs (AMD EPYC).", "LDA single points in our DFT code, with a search for lower electronic states and Berry phases (94 atoms): 314 s on 8 vCPUs (Intel Xeon).", "r²SCAN+rVV10 single points in our DFT code, with a search for lower electronic states, 2 runs (94 atoms): 223 to 292 s each on 16 vCPUs (Intel Xeon)."]}